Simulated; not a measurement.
{"series": "Ions by the loss of Cl from CoCl(CO)ₙ, in the gas", "what_changes": "the number of CO ligands, n", "about": "These values are gathered from the members' own records, and the series may have further members that aren't given here. A pair of members is compared in the methods that have both. The methods disagree on it if two put it in opposite orders, each by more than any stated margin, and it's otherwise too close to tell if one is within that margin. Signs are counted likewise. A percentage is null where the mean size is within the margin. Agreement between methods doesn't show that they're right.", "quantities": [{"quantity": "the threshold at 0 K of dissociative attachment, with the electron on what is lost, in eV", "methods_and_checks": ["A threshold is the least energy that an electron has to bring for the parts at rest, with no barrier or resonance calculated, and a negative one means that the step gives out energy. Single points in PySCF, in a triple-zeta basis with diffuse functions (quadruple zeta for CCSD(T)), on ωB97X-D3(BJ) structures, with a shared spin–orbit shift and, unless the value is vertical, zero-point energy. A member may never have been made. Each ion has the lowest form that any start reached. Other isomers weren't searched for, and may lie lower. Thresholds of attachment aren't checked against measurements."], "members": [{"member": "e⁻ + CoCl → Co + Cl⁻", "note": "The double hybrid lies 0.62 eV outside the other functionals' range for this value. Either side may be wrong, as where one determinant describes a species badly. In the reference determinant of CCSD(T), CoCl is a mixture of spins (⟨S²⟩ is 2.62, against 2.00 for a pure triplet), which makes CCSD(T) and B2GP-PLYP-D3(BJ) less sure. Its own record has more doubts.", "ωB97M-V": 0.57, "PBE0-D3(BJ)": 0.36, "r²SCAN-D4": 0.39, "B2GP-PLYP-D3(BJ)": -0.27, "CCSD(T)": 0.42}, {"member": "e⁻ + CoCl(CO) → Co(CO) + Cl⁻", "note": "In ωB97M-V, Co(CO) is a mixture of spins (⟨S²⟩ is 0.99, against 0.75 for a pure doublet), and no energy is corrected for that.", "ωB97M-V": 1.14, "PBE0-D3(BJ)": 1.22, "r²SCAN-D4": 1.12, "B2GP-PLYP-D3(BJ)": 1.4, "CCSD(T)": 1.12}, {"member": "e⁻ + CoCl(CO)2 → Co(CO)2 + Cl⁻", "note": "The double hybrid lies 0.87 eV outside the other functionals' range for this value. Either side may be wrong, as where one determinant describes a species badly. In the reference determinant of B2GP-PLYP-D3(BJ), Co(CO)2 is a mixture of spins (⟨S²⟩ is 0.92, against 0.75 for a pure doublet), which makes B2GP-PLYP-D3(BJ) less sure.", "ωB97M-V": 0.37, "PBE0-D3(BJ)": 0.39, "r²SCAN-D4": 0.33, "B2GP-PLYP-D3(BJ)": -0.54, "CCSD(T)": 0.14}, {"member": "e⁻ + CoCl(CO)3 → Co(CO)3 + Cl⁻", "note": "The methods disagree on the spin of CoCl(CO)3: the singlet is lower in B2GP-PLYP-D3(BJ), by up to 0.07 eV. The relaxed CoCl(CO)3 is taken as the triplet in every method. In the reference determinant of CCSD(T), Co(CO)3 is a mixture of spins (⟨S²⟩ is 1.08, against 0.75 for a pure doublet), which makes CCSD(T) and B2GP-PLYP-D3(BJ) less sure.", "ωB97M-V": 0.05, "PBE0-D3(BJ)": -0.05, "r²SCAN-D4": -0.2, "B2GP-PLYP-D3(BJ)": 0.23, "CCSD(T)": -0.03}], "agreement": {"margin": 0.05, "all methods": {"on_each_member's_sign": {"agree": 1, "disagree": 3}, "on_each_pair's_order": {"agree": 3, "disagree": 2, "too_close_to_tell": 1}}, "PBE0-D3(BJ) against ωB97M-V": {"on_each_member's_sign": {"agree": 3, "disagree": 0, "too_close_to_tell": 1}, "on_each_pair's_order": {"agree": 5, "disagree": 0, "too_close_to_tell": 1}, "mean_difference": -0.0525, "mean_absolute_difference_as_percent_of_the_mean_size": 19.2, "mean_absolute_difference_in_changes_between_members_as_percent_of_their_mean_size": 28.5}, "r²SCAN-D4 against ωB97M-V": {"on_each_member's_sign": {"agree": 3, "disagree": 0, "too_close_to_tell": 1}, "on_each_pair's_order": {"agree": 6, "disagree": 0}, "mean_difference": -0.122, "mean_absolute_difference_as_percent_of_the_mean_size": 23.0, "mean_absolute_difference_in_changes_between_members_as_percent_of_their_mean_size": 23.9}, "B2GP-PLYP-D3(BJ) against ωB97M-V": {"on_each_member's_sign": {"agree": 1, "disagree": 2, "too_close_to_tell": 1}, "on_each_pair's_order": {"agree": 4, "disagree": 2}, "mean_difference": -0.328, "mean_absolute_difference_as_percent_of_the_mean_size": 102.8, "mean_absolute_difference_in_changes_between_members_as_percent_of_their_mean_size": 130.5}, "CCSD(T) against ωB97M-V": {"on_each_member's_sign": {"agree": 3, "disagree": 0, "too_close_to_tell": 1}, "on_each_pair's_order": {"agree": 6, "disagree": 0}, "mean_difference": -0.12, "mean_absolute_difference_as_percent_of_the_mean_size": 22.5, "mean_absolute_difference_in_changes_between_members_as_percent_of_their_mean_size": 20.2}}}, {"quantity": "the threshold at 0 K of dissociative ionisation, in eV", "methods_and_checks": ["A threshold is the least energy that an electron has to bring for the parts at rest, with no barrier or resonance calculated, and a negative one means that the step gives out energy. Single points in PySCF, in a triple-zeta basis with diffuse functions (quadruple zeta for CCSD(T)), on ωB97X-D3(BJ) structures, with a shared spin–orbit shift and, unless the value is vertical, zero-point energy. A member may never have been made. Each ion has the lowest form that any start reached. Other isomers weren't searched for, and may lie lower. The check that follows covers only the members that are marked as within it. On 16 measured thresholds of dissociative ionisation (of halomethanes, three hydrides and three carbonyls), ωB97M-V is off by a mean of 0.25 eV (2.1%), which passes the limit of 3% that was set beforehand, as do its trends."], "members": [{"member": "e⁻ + CoCl → Co⁺ + Cl + 2 e⁻", "note": "The double hybrid lies 0.75 eV outside the other functionals' range for this value. Either side may be wrong, as where one determinant describes a species badly. In the reference determinant of CCSD(T), CoCl is a mixture of spins (⟨S²⟩ is 2.62, against 2.00 for a pure triplet), which makes CCSD(T) and B2GP-PLYP-D3(BJ) less sure. Its own record has more doubts.", "ωB97M-V": 11.41, "PBE0-D3(BJ)": 11.5, "r²SCAN-D4": 11.94, "B2GP-PLYP-D3(BJ)": 10.66, "CCSD(T)": 11.34}, {"member": "e⁻ + CoCl(CO) → Co(CO)⁺ + Cl + 2 e⁻", "ωB97M-V": 11.34, "PBE0-D3(BJ)": 11.53, "r²SCAN-D4": 11.97, "B2GP-PLYP-D3(BJ)": 11.55, "CCSD(T)": 11.59}, {"member": "e⁻ + CoCl(CO)2 → Co(CO)2⁺ + Cl + 2 e⁻", "ωB97M-V": 10.61, "PBE0-D3(BJ)": 10.77, "r²SCAN-D4": 11.24, "B2GP-PLYP-D3(BJ)": 10.71, "CCSD(T)": 10.81}, {"member": "e⁻ + CoCl(CO)3 → Co(CO)3⁺ + Cl + 2 e⁻", "note": "The methods disagree on the spin of CoCl(CO)3: the singlet is lower in B2GP-PLYP-D3(BJ), by up to 0.07 eV. The relaxed CoCl(CO)3 is taken as the triplet in every method.", "ωB97M-V": 10.49, "PBE0-D3(BJ)": 10.68, "r²SCAN-D4": 11.18, "B2GP-PLYP-D3(BJ)": 10.73, "CCSD(T)": 10.79}], "agreement": {"margin": 0.05, "all methods": {"on_each_member's_sign": {"agree": 4, "disagree": 0}, "on_each_pair's_order": {"agree": 2, "disagree": 2, "too_close_to_tell": 2}}, "PBE0-D3(BJ) against ωB97M-V": {"on_each_member's_sign": {"agree": 4, "disagree": 0}, "on_each_pair's_order": {"agree": 5, "disagree": 0, "too_close_to_tell": 1}, "mean_difference": 0.157, "mean_absolute_difference_as_percent_of_the_mean_size": 1.4, "mean_absolute_difference_in_changes_between_members_as_percent_of_their_mean_size": 9.5}, "r²SCAN-D4 against ωB97M-V": {"on_each_member's_sign": {"agree": 4, "disagree": 0}, "on_each_pair's_order": {"agree": 5, "disagree": 0, "too_close_to_tell": 1}, "mean_difference": 0.62, "mean_absolute_difference_as_percent_of_the_mean_size": 5.7, "mean_absolute_difference_in_changes_between_members_as_percent_of_their_mean_size": 13.8}, "B2GP-PLYP-D3(BJ) against ωB97M-V": {"on_each_member's_sign": {"agree": 4, "disagree": 0}, "on_each_pair's_order": {"agree": 2, "disagree": 2, "too_close_to_tell": 2}, "mean_difference": -0.05, "mean_absolute_difference_as_percent_of_the_mean_size": 3.0, "mean_absolute_difference_in_changes_between_members_as_percent_of_their_mean_size": 88.3}, "CCSD(T) against ωB97M-V": {"on_each_member's_sign": {"agree": 4, "disagree": 0}, "on_each_pair's_order": {"agree": 4, "disagree": 1, "too_close_to_tell": 1}, "mean_difference": 0.17, "mean_absolute_difference_as_percent_of_the_mean_size": 1.9, "mean_absolute_difference_in_changes_between_members_as_percent_of_their_mean_size": 33.2}}}, {"quantity": "the threshold at 0 K of dissociative attachment, with the electron on what remains, in eV", "methods_and_checks": ["A threshold is the least energy that an electron has to bring for the parts at rest, with no barrier or resonance calculated, and a negative one means that the step gives out energy. Single points in PySCF, in a triple-zeta basis with diffuse functions (quadruple zeta for CCSD(T)), on ωB97X-D3(BJ) structures, with a shared spin–orbit shift and, unless the value is vertical, zero-point energy. A member may never have been made. Each ion has the lowest form that any start reached. Other isomers weren't searched for, and may lie lower. Thresholds of attachment aren't checked against measurements."], "members": [{"member": "e⁻ + CoCl → Co⁻ + Cl", "note": "The double hybrid lies 0.63 eV outside the other functionals' range for this value. Either side may be wrong, as where one determinant describes a species badly. In the reference determinant of CCSD(T), CoCl is a mixture of spins (⟨S²⟩ is 2.62, against 2.00 for a pure triplet), which makes CCSD(T) and B2GP-PLYP-D3(BJ) less sure. Its own record has more doubts.", "ωB97M-V": 3.16, "PBE0-D3(BJ)": 3.01, "r²SCAN-D4": 3.05, "B2GP-PLYP-D3(BJ)": 2.37, "CCSD(T)": 2.88}, {"member": "e⁻ + CoCl(CO) → Co(CO)⁻ + Cl", "note": "ωB97M-V is 0.43 eV from CCSD(T) for this value, so the main value is unsure. In ωB97M-V, Co(CO)⁻ is a mixture of spins (⟨S²⟩ is 2.25, against 2.00 for a pure triplet), and no energy is corrected for that.", "ωB97M-V": 4.11, "PBE0-D3(BJ)": 3.93, "r²SCAN-D4": 3.69, "B2GP-PLYP-D3(BJ)": 4.1, "CCSD(T)": 3.68}, {"member": "e⁻ + CoCl(CO)2 → Co(CO)2⁻ + Cl", "note": "The methods disagree on the spin of Co(CO)2⁻: the triplet is lower in B2GP-PLYP-D3(BJ), by up to 0.11 eV. The relaxed Co(CO)2⁻ is taken as the singlet in every method. In ωB97M-V, Co(CO)2⁻ is a mixture of spins (⟨S²⟩ is 1.20, against 0.00 for a pure singlet), and no energy is corrected for that.", "ωB97M-V": 3.27, "PBE0-D3(BJ)": 3.04, "r²SCAN-D4": 2.86, "B2GP-PLYP-D3(BJ)": 3.42, "CCSD(T)": 3.04}, {"member": "e⁻ + CoCl(CO)3 → Co(CO)3⁻ + Cl", "note": "The methods disagree on the spin of CoCl(CO)3: the singlet is lower in B2GP-PLYP-D3(BJ), by up to 0.07 eV. The relaxed CoCl(CO)3 is taken as the triplet in every method. ωB97M-V is 1.09 eV from CCSD(T) for this value, so the main value is unsure. Its own record has more doubts.", "ωB97M-V": 2.36, "PBE0-D3(BJ)": 1.94, "r²SCAN-D4": 1.26, "B2GP-PLYP-D3(BJ)": -1.24, "CCSD(T)": 1.27}], "agreement": {"margin": 0.05, "all methods": {"on_each_member's_sign": {"agree": 3, "disagree": 1}, "on_each_pair's_order": {"agree": 5, "disagree": 1}}, "PBE0-D3(BJ) against ωB97M-V": {"on_each_member's_sign": {"agree": 4, "disagree": 0}, "on_each_pair's_order": {"agree": 5, "disagree": 0, "too_close_to_tell": 1}, "mean_difference": -0.245, "mean_absolute_difference_as_percent_of_the_mean_size": 7.6, "mean_absolute_difference_in_changes_between_members_as_percent_of_their_mean_size": 16.0}, "r²SCAN-D4 against ωB97M-V": {"on_each_member's_sign": {"agree": 4, "disagree": 0}, "on_each_pair's_order": {"agree": 5, "disagree": 1}, "mean_difference": -0.51, "mean_absolute_difference_as_percent_of_the_mean_size": 15.8, "mean_absolute_difference_in_changes_between_members_as_percent_of_their_mean_size": 55.6}, "B2GP-PLYP-D3(BJ) against ωB97M-V": {"on_each_member's_sign": {"agree": 3, "disagree": 1}, "on_each_pair's_order": {"agree": 6, "disagree": 0}, "mean_difference": -1.06, "mean_absolute_difference_as_percent_of_the_mean_size": 35.3, "mean_absolute_difference_in_changes_between_members_as_percent_of_their_mean_size": 224.4}, "CCSD(T) against ωB97M-V": {"on_each_member's_sign": {"agree": 4, "disagree": 0}, "on_each_pair's_order": {"agree": 6, "disagree": 0}, "mean_difference": -0.508, "mean_absolute_difference_as_percent_of_the_mean_size": 15.7, "mean_absolute_difference_in_changes_between_members_as_percent_of_their_mean_size": 50.9}}}]}